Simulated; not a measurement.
{"fragment": "SiH2I", "formula": "SiH2I", "face": "CoSi₂(110)", "about": "Part of a network of reactions for the thermal atomic layer deposition of CoSi2 on itself. The slab was cut from the crystal at rev-vdW-DF2's lattice (a = 5.349 Å), and is 7.6 Å thick, with its lowest 60% of atoms held and Co and Si outermost. In rev-vdW-DF2 its surface energy is 16% above that of the lowest face that was tried, (111), at chemical potentials midway between those of the film's equilibria with its two neighbouring solids. In rev-vdW-DF2's tests of this slab with Cl, CO and an adatom, a finer k-mesh than the energies' moved an energy of adsorption by up to 0.03 eV (1.8%), a wider cell (where the site was the same) by 0.02 eV (1.3%), and more held layers by 0.03 eV (1.8%), where the percentages are of those energies' mean size.", "method": "Plane-wave PAW DFT. rev-vdW-DF2 made the structures and vibrations, from starts that learned potentials proposed, and r²SCAN+rVV10, optB88-vdW and RPBE are single points on those structures. optB88-vdW is close kin to rev-vdW-DF2, so their agreement shows little, and RPBE has no dispersion, so it binds large fragments too weakly. A star marks what is adsorbed. Each fragment is alone in its cell on a clean face, where a film that grows is crowded and rough. Energies are electronic, with no zero-point energy unless they say so. The slab is Co30Si60, with its lowest 54 atoms held, in a cell of 1.21 nm² by 25 Å, with a dipole correction. Its k-mesh is 2×2 shifted for structures and 3×3 shifted for energies, which are extrapolated from a Gaussian smearing of 0.2 eV. Each energy had a search for lower electronic states. rev-vdW-DF2's also tested for a magnet, and the other methods have spin only where it found one. Free molecules and solids were relaxed in rev-vdW-DF2 too, in cells and meshes of their own, and each method has one cutoff for them and the slab. Atoms count as bonded within 1.22 times the sum of their covalent radii plus 0.1 Å, and hollows of different stacking aren't told apart. Wavenumbers are with the slab held still, so by the reduced mass the stretch of a bond to one of its atoms is too low, by up to about half where that atom is much the lighter.", "search": "The learned potential PET-MAD relaxed 40 starts, which were made by docking it at random sites. It then tried 16 changes to the lowest. Another learned potential relaxed 96 more starts. DFT relaxed 5 of the proposed structures.", "known_errors": ["Against 9 binding energies of H, O and small molecules on Ru, Rh and Ir, derived from measurements, the mean absolute error was 0.33 eV (29% of the mean size) in rev-vdW-DF2, 0.49 (43%) in r²SCAN+rVV10, 0.33 (29%) in optB88-vdW and 0.29 (25%) in RPBE. In rev-vdW-DF2, all of them were too strong. RPBE's error is mostly that of NH₃ and two alkanes, which it binds too weakly or not at all. In rev-vdW-DF2, 7 differences between them of over 0.2 eV (0.61 on average) were 25% off, and 100% had the right sign. So rev-vdW-DF2 missed our pass mark (0.2 eV and 25%, with differences under 50% off and 85% right in sign). Trends between faces are barely tested. No measured case had a halogen, a precursor or a large ligand, or was on Mo or a compound.", "A random 75 early fragments were searched again, about three times as hard and from another seed. In rev-vdW-DF2 that found a state over 0.1 eV lower (3% of a mean formation energy) in 6 of them, by at most 0.8 eV. The larger ones among them had had about 50 to 65 starts on PET-MAD, where later ones have 112."], "first_starts_that_became_something_else_on_PET-MAD": {"SiH2* + I*": 10, "SiHI* + H*": 4, "SiH* + H* + I*": 2}, "formation_energy_eV": {"reaction": "SiH4(g) + HI(g) → SiH2I* + 1.5 H2(g)", "rev-vdW-DF2": -1.95, "r²SCAN+rVV10": -2.13, "optB88-vdW": -1.91, "RPBE": -1.17, "range": "0.96 eV, 54% of their mean size (0.22 eV without RPBE)", "signs": "agree"}, "in_rev-vdW-DF2": {"bonded": "Si to 1 Co; I to 1 Co", "bonds_to_the_slab_Å": {"Si1–Co(s)": [2.25], "I4–Co(s)": [2.66]}, "own_bonds_Å": {"Si1–H2": 1.5, "Si1–H3": 1.5, "Si1–I4": 2.71}, "bader_charge_e": 0.05, "bader_charges_e": {"Si1": 1.66, "H2": -0.64, "H3": -0.64, "I4": -0.33}, "work_function_eV": {"clean": 5.09, "with_it": 5.01}, "d_band_centre_of_the_bonded_atoms_when_clean_eV": -1.17, "largest_move_of_a_slab_atom_Å": 0.15, "wavenumbers_cm-1": "21 54 66 99 208 291 438 562 666 933 2095 2108", "poses_and_their_eV_above_it_on_the_structures_mesh": [["Si to 1 Co; I to 1 Co", 0.0], ["Si to 1 Co and 1 Si; H to 1 Co; I to 1 Co", 0.01], ["Si to 1 Co and 1 Si; H to 1 Co", 0.01], ["Si to 1 Co; I to 1 Co and 1 Si", 0.13]], "structure_Å": "Si1 0.00 0.00 2.27; H2 1.25 0.20 3.08; H3 -0.94 -0.75 3.17; I4 -1.07 2.45 2.67; Co(s) 0.08 -0.42 0.07; Co(s) -1.19 3.08 0.08"}, "run_times": ["a search for a fragment's poses with the learned potential PET-MAD (94 atoms): 336 s on 16 vCPUs (Intel Xeon).", "relaxations with a learned potential, and not DFT (94 atoms): 13 s on one shared H100.", "rev-vdW-DF2 relaxation of a slab, 6 runs (90 to 94 atoms): 25 to 211 s each on 16 vCPUs (AMD EPYC, Intel Xeon).", "rev-vdW-DF2 single point on a slab, with a search for lower electronic states, 4 runs (90 to 94 atoms): 59 to 549 s each on 16 vCPUs (AMD EPYC, Intel Xeon).", "r²SCAN+rVV10 single point on a slab, with a search for lower electronic states, 2 runs (90 to 94 atoms): 132 to 257 s each on 16 vCPUs (AMD EPYC, Intel Xeon).", "optB88-vdW single point on a slab, with a search for lower electronic states, 2 runs (90 to 94 atoms): 50 to 154 s each on 16 vCPUs (AMD EPYC, Intel Xeon).", "RPBE single point on a slab, with a search for lower electronic states, 2 runs (90 to 94 atoms): 38 to 75 s each on 16 vCPUs (AMD EPYC, Intel Xeon).", "rev-vdW-DF2 force constants of an adsorbate by finite differences in the DFT code (94 atoms): 483 s on 16 vCPUs (Intel Xeon)."]}